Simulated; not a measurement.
{"material": "Fm-3m HoTe(100) on Cmcm CaTi₂O₄(001)", "family": "joints between two conductors", "design": {"substrate": "CaTi2O4", "film": "HoTe", "fit": 1}, "method": "One abrupt interface between two stoichiometric slabs in vacuum, at 0 K, with the film strained to the substrate. Indices are on the axes of each space group's standard setting. Each crystal was relaxed beforehand in r²SCAN+rVV10 in VASP. The learned potential PET-MAD ranked its faces and endings, and with D3 chose the arrangement, and but for magnetic metals and some other magnets set the film's thinning and inner displacements and each slab's far face, which DFT holds as they are. r²SCAN+rVV10 in our DFT code (PAW, 480 eV, dipole correction) relaxed up to 6 Å on each side of the interface, and the same atoms of each slab alone, for up to three pairs of endings. The values are those of the pair with the highest work of separation less the cost of its two cuts, which is the potential's.", "check_against_measurements": {"summary": "The works were compared with published values for 30 pairs. The 6 pairs of solid elements, whose values rest on estimated surface energies, were 0.27 J/m² off (root mean square), but the 24 of a metal on a carbide, nitride or boride, mostly measured as liquid drops and then raised by 28% (the median by which the solid metals' calculated surface energies exceed their liquids' measured surface tensions), were 1.3 J/m² too high on average, and their differences hardly beat predicting none (1.15 against 1.26 J/m²). The work functions of 41 faces, nearly all of elements, were 0.31 eV off, and 0.11 eV too low on average. Works between other compounds, and the distance, are unchecked. About a fifth of the library was added after this comparison: most of its magnets, ordered alloys and semimetals, every crystal of over 24 atoms, and those with Pr, Nd or a noble gas.", "properties": {"work of separation": {"bar": "missed, with an error in a change of 1.18 J/m², against a bar of 0.45 and 1.44 for predicting no change", "least_change_taken_as_resolved": "1.45 J/m²"}, "contact potential": {"bar": "missed, with an error in a change of 0.41 eV, against a bar of 0.30 and 0.82 for predicting no change", "least_change_taken_as_resolved": "0.45 eV"}}}, "known_limit": "Where our DFT code holds a lanthanide's 4f shell in the core, it uses pslibrary's PAW files with an added f projector. That projector was set by agreement with VASP, so a repeat in VASP isn't wholly independent. Where a line on other endings gives only their values, their warnings weren't printed. Such an ending may have a field, charge in its bands, next to no gap or rearranged atoms, as about half of those in a test of junctions did.", "warnings": ["The 4f electrons of Ho are held in the core, as for a trivalent atom, by pslibrary's PAW files with an added f projector that was set by agreement with VASP.", "Nothing tests whether the two crystals would react, or whether this interface could be grown. Other faces, endings or oxygen contents can give very different values."], "caution": "Some of these results are doubtful; see the notes after them.", "substrate": {"formula": "CaTi2O4", "space_group": "Cmcm", "lattice_lengths_A": [3.07, 9.7, 10.027], "face": "(001)", "cells_in_the_ending": 1, "outer_planes_before_relaxing": "O, Ti at 0.4 Å, O at 1.1 Å, Ti at 1.7 Å", "bare_work_function_eV": 2.87}, "film": {"formula": "HoTe", "space_group": "Fm-3m", "lattice_lengths_A": [6.089, 6.089, 6.089], "face": "(100)", "cells_in_the_ending": 1, "outer_planes_before_relaxing": "HoTe, HoTe at 3.0 Å", "note": "The lattice lengths are the unstrained crystal's, and the bare levels the strained film's.", "bare_work_function_eV": 3.4}, "fit": "5 cells of HoTe(100) on 6 of CaTi₂O₄(001), with [031] along [100], in 89.3 Å² and 166 atoms; the film is strained by +0.8% and −4.3% in the plane and +0.5% along its normal", "values": {"work_of_separation_J_per_m2": 1.17, "shortest_distance_across_A": 2.15, "contact_potential_eV": 0.54}, "standard_errors": {}, "definitions": {"work_of_separation_J_per_m2": "The energy to part the interface into two relaxed slabs, with the film still strained.", "shortest_distance_across_A": "The shortest distance between an atom of the substrate and one of the film.", "contact_potential_eV": "The film's work function less the substrate's, on the bare faces that join."}, "search": ["the learned potential PET-MAD, with D3's dispersion, relaxed 32 placings of 2 pairs of endings, and has a work of separation of 0.93 J/m² for this one", "CaTi₂O₄ ends, before relaxing and in one cell of its face, in O, Ti at 0.4 Å, O at 1.1 Å, Ti at 1.7 Å", "HoTe ends, before relaxing and in one cell of its face, in HoTe, HoTe at 3.0 Å", "the potential has no spin, and was given Y in place of Ho"], "other_endings": ["in the same DFT with CaTi₂O₄ ending in CaO, O at 1.4 Å, Ti at 1.9 Å, O at 2.5 Å, which ranks 0.22 J/m² behind: contact potential +0.67 eV and work of separation 0.93 J/m² (its joined cell's furthest atom, of Ho, moved 0.59 Å; less sure, for a slab that may have changed form)"], "bonding": "shortest distance across 2.15 Å (Ho–O, the film's atom first); contacts within 1.17 times their covalent radii and 0.7 Å of both atoms' shortest: Ho–O 12.3 per nm² at 2.15–2.61 Å, Te–Ti 4.5 per nm² at 2.87–3.36 Å, Ho–Ti 1.1 per nm² at 2.89 Å", "structure": {"cell_A": [[9.21, 0.0, 0.0], [0.0, 9.7, 0.0], [0.0, 0.0, 40.32]], "symbols": "Ca O O Ti O Ti O Ca O O Ti O Ti O Ca O O Ti O Ti O Ca O O Ti O Ti O Ca O O Ti O Ti O Ca O O Ti O Ti O Ca O O Ti O Ti O Ca O O Ti O Ti O Ca O O Ti O Ti O Ca O O Ti O Ti O Ca O O Ti O Ti O Ca O O Ti O Ti O Ca O O Ti O Ti O Ca O O Ti O Ti O Ca O O Ti O Ti O Ca O O Ti O Ti O Ca O O Ti O Ti O Ca O O Ti O Ti O Ho Te Ho Te Ho Te Ho Te Ho Te Ho Te Ho Te Ho Te Ho Te Ho Te Ho Te Ho Te Ho Te Ho Te Ho Te Ho Te Ho Te Ho Te Ho Te Ho Te", "substrate_atoms": 126, "positions_from_the_learned_potential_A": [[3.07, 1.05, 7.17], [3.07, 4.35, 7.14], [1.54, 2.24, 8.41], [3.07, 3.65, 8.85], [0.0, 9.7, 9.55], [1.54, 1.21, 10.19], [3.07, 2.59, 10.59], [1.54, 3.68, 12.02], [1.54, 0.59, 12.02], [3.07, 2.59, 13.45], [1.54, 1.2, 13.88], [0.0, 0.0, 14.52], [3.07, 3.65, 15.17], [1.54, 2.26, 15.59], [3.07, 1.13, 17.02], [3.06, 4.29, 16.96], [1.49, 2.29, 18.42], [3.03, 3.66, 18.8], [0.02, 0.06, 19.43], [1.58, 1.22, 20.09], [3.08, 2.64, 20.45], [4.61, 5.9, 7.17], [4.61, 9.2, 7.14], [3.07, 7.09, 8.41], [4.61, 8.5, 8.85], [1.54, 4.85, 9.55], [3.07, 6.06, 10.19], [4.61, 7.44, 10.59], [3.07, 8.53, 12.02], [3.07, 5.44, 12.02], [4.61, 7.44, 13.45], [3.07, 6.05, 13.88], [1.54, 4.85, 14.52], [4.61, 8.5, 15.17], [3.07, 7.11, 15.59], [4.62, 6.03, 17.0], [4.62, 9.1, 16.99], [3.1, 7.17, 18.38], [4.61, 8.5, 18.92], [1.53, 4.93, 19.36], [3.05, 6.04, 19.94], [4.55, 7.47, 20.69], [6.14, 1.05, 7.17], [6.14, 4.35, 7.14], [4.61, 2.24, 8.41], [6.14, 3.65, 8.85], [3.07, 9.7, 9.55], [4.61, 1.21, 10.19], [6.14, 2.59, 10.59], [4.61, 3.68, 12.02], [4.61, 0.59, 12.02], [6.14, 2.59, 13.45], [4.61, 1.2, 13.88], [3.07, 0.0, 14.52], [6.14, 3.65, 15.17], [4.61, 2.26, 15.59], [6.15, 1.15, 17.0], [6.14, 4.27, 16.99], [4.64, 2.3, 18.35], [6.12, 3.68, 18.9], [3.08, 0.07, 19.31], [4.59, 1.24, 20.01], [6.08, 2.64, 20.63], [7.68, 5.9, 7.17], [7.68, 9.2, 7.14], [6.14, 7.09, 8.41], [7.68, 8.5, 8.85], [4.61, 4.85, 9.55], [6.14, 6.06, 10.19], [7.68, 7.44, 10.59], [6.14, 8.53, 12.02], [6.14, 5.44, 12.02], [7.68, 7.44, 13.45], [6.14, 6.05, 13.88], [4.61, 4.85, 14.52], [7.68, 8.5, 15.17], [6.14, 7.11, 15.59], [7.68, 6.01, 17.06], [7.67, 9.1, 17.0], [6.12, 7.12, 18.45], [7.71, 8.51, 18.93], [4.58, 4.87, 19.43], [6.09, 6.09, 20.19], [7.61, 7.43, 20.59], [0.0, 1.05, 7.17], [0.0, 4.35, 7.14], [7.68, 2.24, 8.41], [0.0, 3.65, 8.85], [6.14, 9.7, 9.55], [7.68, 1.21, 10.19], [0.0, 2.59, 10.59], [7.68, 3.68, 12.02], [7.68, 0.59, 12.02], [0.0, 2.59, 13.45], [7.68, 1.2, 13.88], [6.14, 0.0, 14.52], [0.0, 3.65, 15.17], [7.68, 2.26, 15.59], [9.21, 1.16, 17.02], [9.2, 4.25, 17.0], [7.66, 2.29, 18.44], [0.02, 3.63, 18.99], [6.14, 9.69, 19.55], [7.7, 1.25, 20.07], [9.21, 2.42, 20.83], [1.54, 5.9, 7.17], [1.54, 9.2, 7.14], [0.0, 7.09, 8.41], [1.54, 8.5, 8.85], [7.68, 4.85, 9.55], [0.0, 6.06, 10.19], [1.54, 7.44, 10.59], [9.21, 8.53, 12.02], [0.0, 5.44, 12.02], [1.54, 7.44, 13.45], [0.0, 6.05, 13.88], [7.68, 4.85, 14.52], [1.54, 8.5, 15.17], [0.0, 7.11, 15.59], [1.51, 6.02, 17.02], [1.52, 9.09, 16.99], [9.2, 7.13, 18.47], [1.54, 8.5, 18.93], [7.66, 4.9, 19.5], [0.06, 6.16, 20.2], [1.65, 7.39, 20.63], [5.89, 6.44, 32.34], [6.82, 9.35, 33.18], [6.82, 9.34, 30.07], [5.89, 6.43, 29.3], [6.0, 6.44, 26.2], [6.78, 9.35, 26.84], [6.26, 8.69, 21.87], [5.82, 5.88, 23.19], [7.74, 2.56, 32.34], [8.66, 5.47, 33.18], [8.66, 5.46, 30.07], [7.74, 2.55, 29.3], [7.8, 2.56, 26.24], [8.78, 5.46, 26.66], [7.71, 3.9, 21.72], [6.69, 1.71, 23.58], [2.21, 4.5, 32.34], [3.13, 7.41, 33.18], [3.13, 7.4, 30.07], [2.21, 4.49, 29.3], [2.28, 4.51, 25.75], [3.21, 7.51, 25.87], [2.85, 7.23, 22.62], [1.4, 4.58, 22.85], [4.05, 0.62, 32.34], [4.97, 3.53, 33.18], [4.98, 3.52, 30.07], [4.05, 0.62, 29.3], [4.32, 0.82, 25.44], [4.97, 3.58, 26.74], [4.27, 3.48, 22.08], [3.4, 0.48, 22.54], [0.37, 8.37, 32.34], [1.29, 1.59, 33.18], [1.29, 1.58, 30.07], [0.37, 8.37, 29.3], [0.37, 8.42, 26.2], [1.45, 1.59, 26.22], [0.58, 1.57, 23.14], [9.1, 8.3, 23.32]], "relaxed_positions_A": [[3.07, 1.05, 7.17], [3.07, 4.35, 7.14], [1.54, 2.24, 8.41], [3.07, 3.65, 8.85], [0.0, 9.7, 9.55], [1.54, 1.21, 10.19], [3.07, 2.59, 10.59], [1.54, 3.68, 12.02], [1.54, 0.59, 12.02], [3.07, 2.59, 13.45], [1.54, 1.2, 13.88], [0.0, 0.0, 14.52], [3.07, 3.65, 15.17], [1.54, 2.26, 15.59], [3.07, 1.14, 17.02], [3.07, 4.3, 16.96], [1.52, 2.3, 18.46], [3.06, 3.68, 18.79], [0.1, 0.09, 19.43], [1.68, 1.28, 20.18], [3.14, 2.75, 20.51], [4.61, 5.9, 7.17], [4.61, 9.2, 7.14], [3.07, 7.09, 8.41], [4.61, 8.5, 8.85], [1.54, 4.85, 9.55], [3.07, 6.06, 10.19], [4.61, 7.44, 10.59], [3.07, 8.53, 12.02], [3.07, 5.44, 12.02], [4.61, 7.44, 13.45], [3.07, 6.05, 13.88], [1.54, 4.85, 14.52], [4.61, 8.5, 15.17], [3.07, 7.11, 15.59], [4.63, 6.03, 17.0], [4.62, 9.11, 16.97], [3.08, 7.18, 18.36], [4.58, 8.5, 18.91], [1.53, 4.94, 19.36], [3.08, 6.01, 19.93], [4.56, 7.47, 20.65], [6.14, 1.05, 7.17], [6.14, 4.35, 7.14], [4.61, 2.24, 8.41], [6.14, 3.65, 8.85], [3.07, 9.7, 9.55], [4.61, 1.21, 10.19], [6.14, 2.59, 10.59], [4.61, 3.68, 12.02], [4.61, 0.59, 12.02], [6.14, 2.59, 13.45], [4.61, 1.2, 13.88], [3.07, 0.0, 14.52], [6.14, 3.65, 15.17], [4.61, 2.26, 15.59], [6.15, 1.15, 17.03], [6.15, 4.28, 16.98], [4.63, 2.3, 18.37], [6.13, 3.66, 18.9], [3.08, 0.08, 19.29], [4.56, 1.27, 20.06], [6.03, 2.65, 20.66], [7.68, 5.9, 7.17], [7.68, 9.2, 7.14], [6.14, 7.09, 8.41], [7.68, 8.5, 8.85], [4.61, 4.85, 9.55], [6.14, 6.06, 10.19], [7.68, 7.44, 10.59], [6.14, 8.53, 12.02], [6.14, 5.44, 12.02], [7.68, 7.44, 13.45], [6.14, 6.05, 13.88], [4.61, 4.85, 14.52], [7.68, 8.5, 15.17], [6.14, 7.11, 15.59], [7.68, 6.03, 17.1], [7.69, 9.11, 17.0], [6.12, 7.13, 18.45], [7.73, 8.55, 18.95], [4.61, 4.92, 19.35], [6.13, 6.09, 20.16], [7.59, 7.42, 20.57], [0.0, 1.05, 7.17], [0.0, 4.35, 7.14], [7.68, 2.24, 8.41], [0.0, 3.65, 8.85], [6.14, 9.7, 9.55], [7.68, 1.21, 10.19], [0.0, 2.59, 10.59], [7.68, 3.68, 12.02], [7.68, 0.59, 12.02], [0.0, 2.59, 13.45], [7.68, 1.2, 13.88], [6.14, 0.0, 14.52], [0.0, 3.65, 15.17], [7.68, 2.26, 15.59], [9.22, 1.17, 17.05], [9.21, 4.25, 17.01], [7.68, 2.27, 18.47], [0.03, 3.63, 18.99], [6.1, 9.72, 19.48], [7.7, 1.17, 20.08], [9.19, 2.38, 20.88], [1.54, 5.9, 7.17], [1.54, 9.2, 7.14], [0.0, 7.09, 8.41], [1.54, 8.5, 8.85], [7.68, 4.85, 9.55], [0.0, 6.06, 10.19], [1.54, 7.44, 10.59], [9.21, 8.53, 12.02], [0.0, 5.44, 12.02], [1.54, 7.44, 13.45], [0.0, 6.05, 13.88], [7.68, 4.85, 14.52], [1.54, 8.5, 15.17], [0.0, 7.11, 15.59], [1.51, 6.02, 17.02], [1.52, 9.1, 17.0], [9.24, 7.14, 18.5], [1.57, 8.49, 18.91], [7.68, 4.89, 19.44], [0.04, 6.12, 20.23], [1.67, 7.38, 20.62], [5.86, 6.47, 32.21], [6.78, 9.39, 33.05], [6.78, 9.38, 29.94], [5.86, 6.47, 29.17], [5.93, 6.48, 26.07], [6.73, 9.37, 26.73], [6.2, 8.69, 21.75], [5.77, 5.84, 23.1], [7.7, 2.59, 32.21], [8.62, 5.51, 33.05], [8.62, 5.5, 29.94], [7.7, 2.59, 29.17], [7.76, 2.58, 26.18], [8.69, 5.49, 26.59], [7.66, 3.86, 21.63], [6.64, 1.72, 23.57], [2.17, 4.53, 32.21], [3.1, 7.45, 33.05], [3.1, 7.44, 29.94], [2.17, 4.53, 29.17], [2.22, 4.53, 25.87], [3.14, 7.52, 25.83], [2.77, 7.22, 22.54], [1.3, 4.58, 22.95], [4.02, 0.65, 32.21], [4.94, 3.57, 33.05], [4.94, 3.56, 29.94], [4.01, 0.65, 29.17], [4.26, 0.87, 25.44], [4.96, 3.63, 26.63], [4.14, 3.39, 22.29], [3.38, 0.43, 22.54], [0.33, 8.41, 32.21], [1.25, 1.63, 33.05], [1.25, 1.62, 29.94], [0.33, 8.41, 29.17], [0.3, 8.43, 26.12], [1.39, 1.61, 26.17], [0.56, 1.6, 23.07], [9.05, 8.37, 23.25]], "largest_force_eV_per_A": 0.077}, "notes_on_the_results": {"warnings": ["The joined cell has rearranged, moving an atom of Ho in HoTe by 2.4 Å, and another search could end elsewhere.", "In the joined cell, through much of the slab of HoTe, some distances between neighbours have changed by about 0.3 Å beyond any strain, so it may no longer have the structure that is named."]}, "run_times": ["structure search with the learned potential PET-MAD and D3 (166 atoms): 274 s on 16 vCPUs (AMD EPYC).", "r²SCAN+rVV10 relaxation of a slab in our DFT code, 4 runs (126 to 166 atoms): 455 to 3,855 s each on 16 vCPUs (AMD EPYC, Intel Xeon).", "r²SCAN+rVV10 single point of a slab in our DFT code, 3 runs (126 to 166 atoms): 351 to 5,475 s each on 16 vCPUs (AMD EPYC, Intel Xeon).", "r²SCAN+rVV10 relaxation of a slab in our DFT code, 2 runs (40 to 166 atoms): 48 to 241 s each on 16 vCPUs (AMD EPYC, Intel Xeon).", "r²SCAN+rVV10 single point of a slab in our DFT code, 2 runs (40 to 166 atoms): 40 to 752 s each on 16 vCPUs (Intel Xeon)."]}